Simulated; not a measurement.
{"material": "amorphous TiO₂ on Ga₂AsSb", "family": "amorphous insulators on silicon, germanium and other cubic channels", "design": {"channel": "Ga2AsSb", "host": "Ti", "guest": null, "share": 0.4, "nitrogen": 0}, "what": "band alignment of amorphous TiO₂ and Ga₂AsSb(001), as the mean of 10 stacks", "method": "A stack is periodic, with two abrupt interfaces on Ga₂AsSb(001), and has no native oxide, interlayer or hydrogen. No fixed charge is added. Both of the channel's faces end in Ga. The insulator has just enough extra anions to take the electrons of the faces' cut bonds. The channel is an unstrained, ordered cell of eight atoms, and not a random alloy. The insulator was melted and quenched between the faces by the learned potential PET-MAD, with every mass set to 25 u, under restraints that keep the channel whole, its back bonds free of anions, the anions apart and the film unpolarised. Then r²SCAN relaxed it for up to about eight steps at one k-point, with the channel's inner planes held, and lined up the two sides by the potentials at their atoms. The insulator's edges are medians over 6 cells of the glass alone, which PET-MAD quenched and r²SCAN relaxed. They are from PBE0 with 1/ε∞ of exact exchange, in one snapshot of PET-MAD's zero-point and 300 K vibrations. The channel's edges are HSE06's at r²SCAN's lattice, with the valence edge raised as spin–orbit coupling raises r²SCAN's. The code is our DFT code, but for the channel's lattice and spin–orbit shift and the glass's ε∞, which are VASP's. VASP is version 6.6.1, in our patched build r9 for the channel, and our patched build r10 for the permittivity. Stacks and cells of the glass are tested by their structures, with limits of our own, and those that fail are left out of the means. A stack fails if no chain of bonds leads through its insulator, if it holds a molecule of N₂, or if it partly crystallised. A cell of the glass fails for either of the last two reasons, and also counts as partly crystallised if neighbouring cations' bond-order vectors q₆ overlap by over 0.5 on average. One with a bond between two anions is also run in r²SCAN on 2×2×2 k-points, and fails unless it has a gap of at least 0.5 eV there. Any that fail several tests are counted under only one. The method's own check against measurements was made without these tests. In 4 of the 6 cells of the glass that count, the conduction edge passes over a different number of empty levels in the snapshot than at rest, so its shift with the vibrations is partly a change of level. PET-MAD gives forces in two ways, as the gradient of its energy and by a quicker direct prediction, which needn't agree with it. The glass alone was quenched with the gradient. The stacks, and the glasses in the method's own check against measurements, were quenched with the direct forces. On average, the middles of the stacks' films are 94% as dense as the glass. The optical permittivity is from r²SCAN in VASP.", "check_against_measurements": {"summary": "This method failed its check, against internal photoemission from one group on 12 channels and photoemission from seven groups on silicon. Between channels, a change in the insulator's conduction edge over the channel's valence edge was 0.68 eV off (root mean square), where 0.5 was allowed and predicting no change gives 0.70. A change of insulator was 0.69 eV off for electrons, against 0.64, and 0.87 for holes, against 0.92. Without silica, both were about twice as far off as predicting no change. Against internal photoemission, the conduction edges of insulators other than silica lay 0.5 eV too low on silicon, on average, and 0.5 eV too high on germanium. Barriers for holes were 0.7 eV too high on average, and Al₂O₃'s and HfO₂'s on silicon 0.9 to 2.3 eV too high. Nine of the alloy channels weren't compared, SiGe among them. The channel's gap, which the barrier for electrons subtracts, is unchecked, as are the density, the permittivity and the bonds.", "properties": {}}, "caveats": ["The potential feels no long-range field, and it sets where the ions near the interface end up, and so the interface's dipole. Melting eight pairs again in r²SCAN moved their mean barriers by up to 0.7 eV, and the standard errors leave that out.", "A stack has a gap if r²SCAN gives it over 0.3 eV at its one k-point. The others are averaged in, and the mean is unsound if they are the majority.", "By our own rule, a cell is partly crystallised if its cations' strongest Bragg peak is over half a perfect crystal's. Glassy ones have 0.15 to 0.4 of it, and some lie between.", "The hybrid's gaps of these glasses can miss those of real films by about 2 eV either way. Silica's is 9.9 eV against a measured 8.9 (Afanas'ev and Stesmans, 2000)."], "percent_of_stacks_with_a_gap": 100.0, "channel_gap_ev": 0.405, "values": {"electron_barrier_ev": 0.969, "hole_barrier_ev": 3.442, "insulator_gap_ev": 4.816, "density_g_cm3": 3.211, "optical_permittivity": 4.547}, "standard_errors_of_sampling": {"electron_barrier_ev": 0.078, "hole_barrier_ev": 0.091, "insulator_gap_ev": 0.05, "density_g_cm3": 0.07, "optical_permittivity": 0.113}, "standard_deviation_between_stacks_ev": 0.233, "with_the_glass_edges_from": {"r2scan": {"electron_barrier_ev": 0.224, "hole_barrier_ev": 2.689}, "hse06": {"electron_barrier_ev": 0.767, "hole_barrier_ev": 3.328}, "dielectric_dependent_pbe0_at_rest": {"electron_barrier_ev": 1.02, "hole_barrier_ev": 3.562}}, "tests_of_the_structures": {"stacks": {"calculated": 10, "passed": 10}, "cells_of_the_glass": {"calculated": 6, "passed": 6}}, "definitions": "The barrier for holes is the channel's valence edge less the insulator's, and that for electrons is the insulator's conduction edge less the channel's. By our own rule, the glass's valence edge passes over one filled level for every 20 anions, which in oxides usually puts it 0.2 to 0.7 eV under the highest, and with nitrogen can put it further. Its conduction edge passes over up to as many empty levels that are spread over fewer than ten atoms.", "run_times": ["r²SCAN and HSE06 on the channel's crystal in our DFT code (8 atoms): 91 s on 16 vCPUs (AMD EPYC).", "melt and quench of the insulator on the channel with PET-MAD, 10 runs (244 atoms): 607 to 1,477 s each on 16 vCPUs (AMD EPYC, Intel Xeon).", "r²SCAN relaxation of the stack in our DFT code, 10 runs (244 atoms): 222 to 754 s each on 16 vCPUs (AMD EPYC, Intel Xeon).", "melt, quench and vibrations of the glass with PET-MAD, on its energy's gradient, 6 runs (105 atoms): 2,261 to 3,244 s each on 4 vCPUs (Intel Xeon).", "r²SCAN relaxation of the glass in our DFT code, 6 runs (105 atoms): 160 to 539 s each on 16 vCPUs (AMD EPYC).", "levels of the glass in our DFT code, once with HSE06 and twice with dielectric-dependent PBE0, 6 runs (105 atoms): 272 to 1,364 s each on 16 vCPUs (AMD EPYC, Intel Xeon)."]}